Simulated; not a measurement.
{"formula": "CdSO4", "space_group": "Pmn2_1", "property": "relaxed structure and ground state", "method": {"name": "PBE0", "program": "dft", "in_general": "The crystal is relaxed with density functional theory in a plane-wave PAW code, using PBE0, a hybrid functional with a quarter of exact exchange, with spin. DFT starts from a learned potential's guess (PET-MAD or PET-OMat) where that lies near the starting structure, and from the starting structure too where the guess goes far. A few collinear magnetic orders are tried wherever a moment survives, and the relaxation keeps the starting symmetry unless such an order lowers it. All this is at 0 K, for perfectly ordered crystals, without zero-point energy, spin–orbit coupling, a Hubbard U or long-range dispersion forces. Here r²SCAN relaxes each crystal first and searches its magnetic orders. PBE0 then relaxes it again on a coarser k-mesh, and its energy is corrected to the usual mesh by the change that r²SCAN shows between the two. In HSE06, where we tested it, that leaves an error of about 2 meV per atom in an insulator, and up to 20 in a metal. Where both functionals give a crystal no moments and a gap of over 0.15 eV, and r²SCAN shows that the coarser mesh displaces its structure, that is corrected in the same way.", "caveats": ["This is the usual orthorhombic CdSO₄. We have no sound structure of the trigonal form that has also been reported."]}, "structure": {"cell": {"a": 6.516, "b": 4.802, "c": 4.83}, "sites": [["Cd", "2a", 0, 0.1241, 0], ["S", "2a", 0, 0.6708, 0.4617], ["O", "2a", 0, 0.3741, 0.3947], ["O", "2a", 0, 0.7036, 0.7636], ["O", "4b", 0.1807, 0.8115, 0.3363]], "relaxed_in": "PBE0", "starting_structure": "a measured one from the Crystallography Open Database", "before_relaxation": {"space_group": "Pmn2_1", "cell": {"a": 6.558, "b": 4.698, "c": 4.719}, "sites": [["Cd", "2a", 0, 0.1416, 0], ["S", "2a", 0, 0.6657, 0.4806], ["O", "2a", 0, 0.36, 0.4203], ["O", "2a", 0, 0.7009, 0.7921], ["O", "4b", 0.1798, 0.8052, 0.3513]]}}, "values": {"volume_Å3_per_atom": 12.59, "density_g_per_cm3": 4.58, "formation_energy_eV_per_atom": -1.449, "band_gap_eV": 6.01, "least_direct_gap_eV": 6.22, "magnetic_order": "none"}, "measured": ["Measured at an unlisted temperature: a = 6.558 Å, b = 4.698 Å and c = 4.719 Å (Zeitschrift für Kristallographie 153, 121, 1980; COD 8103529). The relaxed volume is 4.0% larger. In the measured cell, the relaxed fractional coordinates put every atom within 0.12 Å of its measured place."], "notes_on_the_results": {"notes": ["Relaxed CdSO₄: space group Pmn2_1, 12 atoms in the primitive cell, 12.59 Å³ per atom, 4.58 g/cm³", "Neighbours: Cd has 6 O (3 at 2.25, 1 at 2.32 and 2 at 2.51 Å). S has 4 O (1 at 1.46, 1 at 1.47 and 2 at 1.49 Å). O1 has 1 S at 1.46 Å and 1 Cd at 2.25 Å (S–O–Cd 135°). O2 has 1 S at 1.47 Å and 1 Cd at 2.32 Å (S–O–Cd 126°). O3 has 1 S at 1.49 Å and 2 Cd at 2.25 and 2.51 Å.", "Formation energy: −1.449 eV per atom, from hcp Cd (space group P6_3/mmc), orthorhombic S₈ (space group Fddd) and O₂ molecules.", "Magnetism: no moments.", "r²SCAN had relaxed the crystal to 12.24 Å³ per atom.", "Band gap (PBE0): 6.01 eV, indirect, from the zone-boundary point k = (0.5, 0, 0.5) to Γ. The least direct gap is 6.22 eV, at Γ. On this structure r²SCAN's gap is 4.01 eV, from the zone-boundary point k = (0, 0.5, 0) to Γ, and its least direct gap is 4.20 eV. Here k is in the reciprocal axes of the conventional cell."]}, "run_times": {"this_calculation": ["r²SCAN single point, 4 runs (12 atoms): from 4 s (24 k-points) to 13 s (240 k-points) on 4 vCPUs (AMD EPYC), summing to 43 s.", "r²SCAN relaxation (12 atoms, 72 k-points, 6 steps): 14 s on 4 vCPUs (AMD EPYC).", "PBE0 relaxation (12 atoms, 24 k-points, 7 steps): 40 s on 16 vCPUs (Intel Xeon).", "r²SCAN single point with band energies, 2 runs (12 atoms, 72 k-points): 8 s (bands at 26 k-points) and 14 s (bands at 103 k-points) on 4 vCPUs (AMD EPYC).", "PBE0 single point with band energies (12 atoms, 32 k-points, bands at 1 k-point): 17 s on 16 vCPUs (Intel Xeon).", "Together these used 20 vCPU-minutes."]}}